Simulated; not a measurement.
{"formula": "AuGa2", "space_group": "Fm-3m", "property": "core-level binding energy in X-ray photoemission", "of": {"line": "Au 4f7/2"}, "method": {"name": "HSE06 without the valence electrons' spin–orbit coupling, with a core electron lifted to the Fermi level on one atom in a supercell of 24 atoms, and the valence electrons relaxed (ΔSCF)", "program": "dft", "known_error": "In our tests without moments, this calculation in HSE06 put 15 measured lines of elements past Ti too low by 0.4 to 2.8 eV, so only differences between one element's crystals should be set against measurements."}, "notes": ["The energies are the calculation's own, with no measured line to set their scale. In the supercell, the DFT code's search for a lower state of the electrons was off. Satellites, vibrations and surfaces are left out."], "values": {"binding_energy_from_the_fermi_level_eV": 84.4, "counted_from": "the Fermi level"}, "structure": {"cell": {"a": 6.099}, "sites": [["Au", "4a", 0, 0, 0], ["Ga", "8c", 0.25, 0.25, 0.25]], "relaxed_in": "r²SCAN", "starting_structure": "a measured one from the Crystallography Open Database"}, "ground_state": {"method": "r²SCAN", "program": "dft", "energy_above_hull_meV_per_atom": 0, "magnetic_order": "none"}, "notes_on_the_results": {"notes": ["The same calculation in plain r²SCAN gives 85.50 eV. Part of that difference is the core's own, and alike in all of the element's crystals.", "The energies include +0.09 eV, by which a finer search of the k-points moves their zero in the ground state's own functional."]}, "run_times": {"this_property": ["HSE06 single point (3 atoms, 8×8×8 k-mesh): 11 s on 16 vCPUs (AMD EPYC).", "HSE06 ΔSCF core-level binding energy from a ground state and a spin-polarised core-hole run (24 atoms, 4×4×4 k-mesh): 8.2 min on 16 vCPUs (AMD EPYC).", "r²SCAN single point (3 atoms, 8×8×8 k-mesh): 5 s on 4 vCPUs (AMD EPYC).", "r²SCAN ΔSCF core-level binding energy from a ground state and a spin-polarised core-hole run (24 atoms, 4×4×4 k-mesh): 33 s on 16 vCPUs (AMD EPYC).", "Together these used 2.4 vCPU-hours."]}}